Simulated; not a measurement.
{"formula": "LaIr2Al3", "space_group": "Cmcm", "property": "orbital make-up of the electronic states", "method": {"name": "r²SCAN, with Löwdin's projections of the states", "program": "our DFT code", "known_error": "In our tests on 61 crystals, our DFT code and VASP agreed within 0.05 eV on a centre and 1 point on a share nine times in ten, but another choice of orbitals often changes a share by 10 to 60% of itself, and typically moves a centre by 0.1 eV, or by 0.3 for an early metal's d and 0.7 for a metal's p."}, "notes": ["Our DFT code projects the states on free atoms' orbitals, made orthogonal by Löwdin's method, and our own script averages over energy, so counts and shares are approximate.", "A shell's centre is the mean energy of the middle 80% of its filled states, over all its element's atoms, and its marks are the means around their 10% and 90% points. Its count includes its share of the bonds, so a formally empty shell has one too.", "Energies are from the Fermi level, and states are counted down to −12 eV, or −17 for La 5d and Al 3p. A shell may have gaps between its marks, so its centre is a mean and needn't be a level. Weight in a distant band can pull a mark far out, and the centre too.", "Densities of states are of both spins, and are converged to about 5%, except beside narrow peaks and in dips. Those at the Fermi level are averaged over about 0.1 eV, so beside a steep edge they take in its tail.", "The rest of the states lies in shells that aren't named, such as most elements' outer s, or in no orbital, as between the atoms. Most metals' empty p shells aren't projected on, so their neighbours' counts and shares take in part of that weight.", "The d shell of La is wide enough to take in part of the neighbours' states, so its weight in the filled states and at the Fermi level can be too high.", "The f shell of La is empty in the free atom, so its count is mixed in from other states, and its weight in the filled states and at the Fermi level depends much on the projection.", "These states are calculated without spin–orbit coupling, which would split Ir 5d."], "structure": {"cell": {"a": 10.018, "b": 7.897, "c": 5.601}, "sites": [["La", "4c", 0, 0.1497, 0.25], ["Ir", "8e", 0.2946, 0, 0], ["Al", "4c", 0, 0.5529, 0.25], ["Al", "8g", 0.1893, 0.7782, 0.25]], "relaxed_in": "r²SCAN", "starting_structure": "a calculated one from the Alexandria database"}, "values": {"filled_shells": {"La 5d": {"electrons_per_atom": 2.2, "centre_eV": -2.32, "lower_mark_eV": -6.2, "upper_mark_eV": -0.3}, "La 4f": {"electrons_per_atom": 0.2, "centre_eV": -1.73, "lower_mark_eV": -4.7, "upper_mark_eV": -0.2}, "Ir 5d": {"electrons_per_atom": 8.2, "centre_eV": -3.05, "lower_mark_eV": -5.2, "upper_mark_eV": -1.1}, "Al 3p": {"electrons_per_atom": 2.1, "centre_eV": -3.48, "lower_mark_eV": -7.1, "upper_mark_eV": -0.7}}, "states_at_the_fermi_level_per_eV_per_atom": 0.41, "mean_states_per_eV_per_atom_in_ranges_from_the_fermi_level": {"−1.5 to 0 eV": 0.61, "−0.3 to 0 eV": 0.45, "0 to 0.3 eV": 0.41, "0 to 1.5 eV": 0.43}, "shares_at_the_fermi_level_percent": {"Al 3p": 31, "Ir 5d": 30, "La 5d": 25, "La 4f": 3, "the rest": 11}, "states_at_the_fermi_level_per_eV_per_atom_of_its_element": {"La 5d": 0.61, "La 4f": 0.081, "Ir 5d": 0.36, "Al 3p": 0.25}}, "ground_state": {"method": "r²SCAN", "program": "our DFT code", "energy_above_hull_meV_per_atom": 11, "magnetic_order": "none"}, "notes_on_the_results": {"notes": ["Within 1.5 eV of the Fermi level the density of states, per eV and atom and averaged over about 0.1 eV, is highest (0.85) at −1.45 eV. Within 1.5 eV of the Fermi level it is lowest (0.35) at +0.60 eV."]}, "run_times": {"this_property": ["Our DFT code, r²SCAN single point with density of states (12 atoms, 252 k-points, 1,452-point k-mesh for the density of states): 36 s on 16 vCPUs (AMD EPYC)."]}}